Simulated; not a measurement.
{"formula": "NiSbF5", "space_group": "P-1", "property": "electric field gradients and quadrupole couplings", "method": {"name": "r²SCAN+U (U = 2.4 eV on Ni)", "program": "our DFT code", "known_error": "In our tests on 74 crystals, none a known magnet or with a U, 83 quadrupole couplings lay typically 10% from the measured ones, but small ones can be far off, and in four salts with nearly degenerate d orbitals Fe's Mössbauer splittings were mostly 1.6 to 3 times too large."}, "notes": ["The gradients are for atoms at rest. Vzz is the tensor's principal value of largest size. A coupling is the size of eQVzz/h, for the isotope's tabulated quadrupole moment Q (Stone, IAEA, INDC(NDS)-0833, 2021). A site's number counts its element's sites in the structure's order.", "Spin–orbit coupling is left out, which can move the gradients at and beside Sb. In our tests it moved some heavy elements' by next to nothing, and Bi's in Bi₂Se₃ by over half.", "The gradients are those of the magnetic state, whose order, uneven filling of the orbitals or slight distortion can give a site a gradient or an asymmetry that the structure's symmetry forbids. Where it makes a site's atoms differ, the largest is given. An NQR line leaves out the hyperfine field of that order, which would split it.", "The remaining notes are on the crystal's structure and ground state.", "In our tests on five chlorides and bromides, the gap in r²SCAN with a U was up to 1.5 eV too narrow. We have tested no fluoride, whose gap may be several eV too narrow.", "r²SCAN+U can choose the wrong magnetic order, or give one to a crystal that really has none."], "caution": "Some of these results are doubtful; see the notes after them.", "values": {"sites": {"Ni1": {"Vzz_1e21_V_per_m2": 3.18, "asymmetry": 0.82, "isotope": "61Ni", "quadrupole_coupling_size_MHz": 12.5, "highest_NQR_line_MHz": 6.9}, "Ni2": {"Vzz_1e21_V_per_m2": 5.05, "asymmetry": 0.27, "isotope": "61Ni", "quadrupole_coupling_size_MHz": 19.8, "highest_NQR_line_MHz": 10.0}, "Sb": {"Vzz_1e21_V_per_m2": -25.5, "asymmetry": 0.65, "Vzz_axis": "at 42° to its shortest bond (to F)", "isotope": "121Sb", "quadrupole_coupling_size_MHz": 334, "highest_NQR_line_MHz": 93.8}, "F1": {"Vzz_1e21_V_per_m2": 8.94, "asymmetry": 0.25}, "F2": {"Vzz_1e21_V_per_m2": 11.9, "asymmetry": 0.38}, "F3": {"Vzz_1e21_V_per_m2": 12.4, "asymmetry": 0.55}, "F4": {"Vzz_1e21_V_per_m2": 10.4, "asymmetry": 0.56}, "F5": {"Vzz_1e21_V_per_m2": 8.62, "asymmetry": 0.49}}}, "structure": {"cell": {"a": 5.121, "b": 5.781, "c": 7.293, "alpha": 76.47, "beta": 74.85, "gamma": 72.16}, "sites": [["Ni", "1a", 0, 0, 0], ["Ni", "1f", 0.5, 0, 0.5], ["Sb", "2i", 0.1061, 0.5872, 0.7159], ["F", "2i", 0.15, 0.6465, 0.1202], ["F", "2i", 0.1772, 0.165, 0.1373], ["F", "2i", 0.1977, 0.3227, 0.439], ["F", "2i", 0.2995, 0.9373, 0.7698], ["F", "2i", 0.2646, 0.8059, 0.462]], "relaxed_in": "r²SCAN+U (U = 2.4 eV on Ni)", "starting_structure": "a calculated one from the Alexandria database"}, "ground_state": {"method": "r²SCAN+U", "program": "our DFT code", "energy_above_hull_meV_per_atom": 85, "magnetic_order": "antiferromagnetic"}, "notes_on_the_results": {"notes": ["By Löwdin's projections, Sb's p orbital along the axis of Vzz holds 0.61 electrons, and the two across it 0.43 each on average. These counts move charge from anions to cations, so they compare only between sites with like neighbours, and to about 0.03 electron. In our tests an imbalance of under 0.2 electron followed the gradient poorly.", "The gradient at Ni1 and Ni2 is less sure than the known error says. In our repeats of gradients over 0.3 × 10²¹ V/m² that passed our other checks, our DFT code's and VASP's sizes differed by over a quarter at 17 of 48 sites of Ni and 12 of 44 of Ir, against 4% of all others.", "Where the asymmetry is near 1, Vzz's sign and axis say little."]}, "run_times": {"this_property": ["Our DFT code, r²SCAN+U single point with electric field gradients (28 atoms, 120 k-points, spin-polarised): 47 s on 16 vCPUs (AMD EPYC).", "Our DFT code, r²SCAN+U single point (28 atoms, 120 k-points, spin-polarised): 69 s on 16 vCPUs (AMD EPYC).", "Together these used 31 vCPU-minutes."]}}